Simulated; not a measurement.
{"formula": "YRh4B4", "space_group": "P4_2/nmc", "property": "orbital make-up of the electronic states", "method": {"name": "r²SCAN, with Löwdin's projections of the states", "program": "our DFT code", "known_error": "In our tests on 61 crystals, our DFT code and VASP agreed within 0.05 eV on a centre and 1 point on a share nine times in ten, but another choice of orbitals often changes a share by 10 to 60% of itself, and typically moves a centre by 0.1 eV, or by 0.3 for an early metal's d and 0.7 for a metal's p."}, "notes": ["Our DFT code projects the states on free atoms' orbitals, made orthogonal by Löwdin's method, and our own script averages over energy, so counts and shares are approximate.", "A shell's centre is the mean energy of the middle 80% of its filled states, over all its element's atoms, and its marks are the means around their 10% and 90% points. Its count includes its share of the bonds, so a formally empty shell has one too.", "Energies are from the Fermi level, and states are counted down to −12 eV, or −17 for Y 4d and B 2p. A shell may have gaps between its marks, so its centre is a mean and needn't be a level. Weight in a distant band can pull a mark far out, and the centre too.", "Densities of states are of both spins, and are converged to about 5%, except beside narrow peaks and in dips. Those at the Fermi level are averaged over about 0.1 eV, so beside a steep edge they take in its tail.", "The rest of the states lies in shells that aren't named, such as most elements' outer s, or in no orbital, as between the atoms. Most metals' empty p shells aren't projected on, so their neighbours' counts and shares take in part of that weight.", "The d shell of Y is wide enough to take in part of the neighbours' states, so its weight in the filled states and at the Fermi level can be too high.", "The remaining notes are on the crystal's structure and ground state.", "A real form can lie above another if it is made at high pressure or temperature. DFT can also misrank two forms, as r²SCAN puts rutile above anatase, and hcp Co above bcc."], "caution": "The crystal's structure or ground state is in some doubt; see the notes after the results.", "structure": {"origin_choice": 2, "cell": {"a": 5.309, "c": 7.416}, "sites": [["Y", "2a", 0.75, 0.25, 0.75], ["Rh", "8g", 0.25, 0.5016, 0.6047], ["B", "8g", 0.25, 0.0799, 0.9003]], "relaxed_in": "r²SCAN", "starting_structure": "a measured one from the Crystallography Open Database"}, "values": {"filled_shells": {"Y 4d": {"electrons_per_atom": 1.9, "centre_eV": -3.54, "lower_mark_eV": -8.6, "upper_mark_eV": -0.6}, "Rh 4d": {"electrons_per_atom": 8.1, "centre_eV": -3.58, "lower_mark_eV": -6.5, "upper_mark_eV": -1.3}, "B 2p": {"electrons_per_atom": 2.4, "centre_eV": -4.75, "lower_mark_eV": -8.0, "upper_mark_eV": -1.3}}, "states_at_the_fermi_level_per_eV_per_atom": 0.47, "mean_states_per_eV_per_atom_in_ranges_from_the_fermi_level": {"−1.5 to 0 eV": 0.41, "−0.3 to 0 eV": 0.44, "0 to 0.3 eV": 0.37, "0 to 1.5 eV": 0.4}, "shares_at_the_fermi_level_percent": {"Rh 4d": 52, "B 2p": 25, "Y 4d": 14, "the rest": 9}, "states_at_the_fermi_level_per_eV_per_atom_of_its_element": {"Y 4d": 0.59, "Rh 4d": 0.55, "B 2p": 0.27}}, "ground_state": {"method": "r²SCAN", "program": "our DFT code", "energy_above_hull_meV_per_atom": 19, "magnetic_order": "none"}, "notes_on_the_results": {"notes": ["Within 1.5 eV of the Fermi level the density of states, per eV and atom and averaged over about 0.1 eV, is highest (0.93) at the lower end of that range. Within 1.5 eV of the Fermi level it is lowest (0.18) at −0.90 eV.", "The remaining notes are on the crystal's structure and ground state.", "Another structure of this formula, one built by analogy with a form of YIr₄B₄, in space group P4_2/n, lies 13 meV per atom below the crystal."]}, "run_times": {"this_property": ["Our DFT code, r²SCAN single point with density of states (18 atoms, 245 k-points, 1,521-point k-mesh for the density of states): 20 s on 16 vCPUs (AMD EPYC)."]}}